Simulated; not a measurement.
{"formula": "PtIn10S10", "space_group": "Pbam", "property": "electric field gradients and quadrupole couplings", "method": {"name": "r²SCAN+rVV10", "program": "dft", "known_error": "In our tests on 74 crystals, 83 quadrupole couplings of various elements lay typically 10% from the measured ones, and within 25% four times in five, though small ones can be far off."}, "notes": ["The gradients are for atoms at rest. Vzz is the tensor's principal value of largest size. A coupling is the size of eQVzz/h, for the isotope's tabulated quadrupole moment Q (Stone, IAEA, INDC(NDS)-0833, 2021). A site's number counts its element's sites in the structure's order.", "Spin–orbit coupling is left out, which can move the gradients at and beside Pt and In. In our tests it moved some heavy elements' by next to nothing, and Bi's in Bi₂Se₃ by over half."], "caution": "Some of these results are doubtful; see the notes after them.", "structure": {"cell": {"a": 11.43, "b": 11.96, "c": 7.361}, "sites": [["Pt", "2a", 0, 0, 0], ["In", "4f", 0, 0.5, 0.2681], ["In", "4g", 0.1666, 0.1517, 0], ["In", "4h", 0.1419, 0.2197, 0.5], ["In", "8i", 0.1248, 0.9061, 0.2503], ["S", "4g", 0.1107, 0.6093, 0], ["S", "4h", 0.0752, 0.7671, 0.5], ["S", "4h", 0.2213, 0.0331, 0.5], ["S", "8i", 0.1678, 0.3244, 0.2193]], "relaxed_in": "r²SCAN+rVV10", "starting_structure": "a calculated one from the Open Quantum Materials Database"}, "values": {"sites": {"Pt": {"Vzz_1e21_V_per_m2": null}, "In1": {"Vzz_1e21_V_per_m2": -9.37, "asymmetry": 0.22, "Vzz_axis": "along c", "isotope": "115In", "quadrupole_coupling_size_MHz": 175, "highest_NQR_line_MHz": 29.0}, "In2": {"Vzz_1e21_V_per_m2": -18.3, "asymmetry": 0.59, "Vzz_axis": "towards a neighbouring Pt", "isotope": "115In", "quadrupole_coupling_size_MHz": 342, "highest_NQR_line_MHz": 55.3}, "In3": {"Vzz_1e21_V_per_m2": 8.35, "asymmetry": 0.5, "Vzz_axis": "at 88° to its shortest bond (to S)", "isotope": "115In", "quadrupole_coupling_size_MHz": 156, "highest_NQR_line_MHz": 25.5}, "In4": {"Vzz_1e21_V_per_m2": -21.1, "asymmetry": 0.23, "Vzz_axis": "towards a neighbouring Pt", "isotope": "115In", "quadrupole_coupling_size_MHz": 393, "highest_NQR_line_MHz": 65.2}, "S1": {"Vzz_1e21_V_per_m2": -11.7, "asymmetry": 0.04, "isotope": "33S", "quadrupole_coupling_size_MHz": 19.6, "highest_NQR_line_MHz": 9.8}, "S2": {"Vzz_1e21_V_per_m2": -2.88, "asymmetry": 0.35, "isotope": "33S", "quadrupole_coupling_size_MHz": 4.83, "highest_NQR_line_MHz": 2.46}, "S3": {"Vzz_1e21_V_per_m2": 6.86, "asymmetry": 0.66, "isotope": "33S", "quadrupole_coupling_size_MHz": 11.5, "highest_NQR_line_MHz": 6.15}, "S4": {"Vzz_1e21_V_per_m2": -3.38, "asymmetry": 0.8, "isotope": "33S", "quadrupole_coupling_size_MHz": 5.68, "highest_NQR_line_MHz": 3.13}}}, "ground_state": {"method": "r²SCAN+rVV10", "program": "dft", "energy_above_hull_meV_per_atom": 28, "magnetic_order": "none"}, "notes_on_the_results": {"notes": ["In 10²¹ V/m², Vzz comes out as +6.25 (asymmetry 0.11) at Pt. That isn't given as a value, since it's what is left of large parts that cancel, on which our codes have disagreed.", "By Löwdin's projections, In1's p orbital along the axis of Vzz holds 0.56 electrons, and the two across it 0.41 each on average; In2's p orbital along the axis of Vzz holds 0.67 electrons, and the two across it 0.45 each on average; In4's p orbital along the axis of Vzz holds 0.69 electrons, and the two across it 0.46 each on average. These counts move charge from anions to cations, so they compare only between sites with like neighbours, and to about 0.03 electron. In our tests such counts followed large changes of a gradient, but not always those of about 10%.", "Where the asymmetry is near 1, Vzz's sign and axis say little.", "The remaining notes are on the crystal's structure and ground state.", "The ground state's band edges weren't searched for again with spin–orbit coupling, so its gap with that may be too wide.", "In r²SCAN+rVV10, a gap as narrow as this crystal's is often half the real one, or less."]}, "run_times": {"this_property": ["r²SCAN+rVV10 single point with electric field gradients (42 atoms, 54 k-points): 35 s on 16 vCPUs (Intel Xeon).", "r²SCAN+rVV10 single point (42 atoms, 54 k-points): 23 s on 16 vCPUs (AMD EPYC).", "Together these used 15 vCPU-minutes."]}}